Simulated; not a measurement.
{"formula": "AgFeO4", "space_group": "P-1", "property": "magnetic ground state among collinear orders", "method": {"name": "r²SCAN+U (U = 2.5 eV on Fe)", "program": "dft", "known_error": "On oxides and halides with a U in our tests, it told rightly whether a magnet has a net moment or is an antiferromagnet in 158 of 184, missed measured ordered moments by 0.3 μB on average, and gave an order to 10 of 11 that really have none. Its competing phases and elements may have used any of our builds. Put on one zero, their energies agreed within 0.13 meV per atom in nine of ten, but about one magnetic run in fifty ended in another state."}, "notes": ["The moments are spins alone, and a site's is that within a sphere whose radius is about 0.4 of its atom's shortest bond.", "A label such as O1 counts that element's sites, in the structure's order.", "In our tests on oxides, the gap in r²SCAN with a U missed measured ones by 0.5 eV on average, and was about as often too wide as too narrow."], "caution": "Some of these results are doubtful; see the notes after them.", "structure": {"cell": {"a": 4.753, "b": 5.1, "c": 6.334, "alpha": 84.99, "beta": 69.23, "gamma": 88.33}, "sites": [["Ag", "2i", 0.1777, 0.3756, 0.1474], ["Fe", "2i", 0.4823, 0.2353, 0.6027], ["O", "2i", 0.053, 0.9625, 0.9012], ["O", "2i", 0.2254, 0.5256, 0.6144], ["O", "2i", 0.3232, 0.0768, 0.4179], ["O", "2i", 0.4489, 0.698, 0.1345]], "relaxed_in": "r²SCAN+U (U = 2.5 eV on Fe)", "starting_structure": "a calculated one from the Alexandria database"}, "values": {"magnetic_order": "antiferromagnetic", "kind_of_order_is_decided_in_this_method": true, "net_moment_μB_per_formula_unit": 0.0, "site_moments_μB": {"Ag": [0.17, -0.17], "Fe": [3.19, -3.19], "O1": [0.38, -0.38], "O2": [0.06, -0.06], "O4": [0.04, -0.04]}, "list_of_orders": [{"order": "the ground state's order (spins opposed in all of the Fe–Fe pairs at 2.80 Å, all at 2.88 Å, all at 4.75 Å and all at 5.44 Å)", "energy_meV_per_magnetic_atom": -131}, {"order": "the same order of the metal spins, with other directions of the spins on O (a net 0.5 μB per formula unit)", "energy_meV_per_magnetic_atom": -119}, {"order": "the same order of the metal spins, with other directions of the spins on O (a net 0.0 μB per formula unit)", "energy_meV_per_magnetic_atom": -108}, {"order": "spins opposed in all of the Fe–Fe pairs at 2.80 Å, none at 2.88 Å, none at 4.75 Å and none at 5.44 Å", "energy_meV_per_magnetic_atom": -100}, {"order": "parallel spins on Fe with O1 opposed", "energy_meV_per_magnetic_atom": 0}]}, "ground_state": {"method": "r²SCAN+U", "program": "dft", "energy_above_hull_meV_per_atom": 170}, "notes_on_the_results": {"notes": ["By their coarse meshes of k-points, the list's energies can be several meV off.", "The crystal holds O₂ or O₃ units that are hardly reduced. They gain from oxygen's fitted energy without having reacted, so it looks more stable than it is.", "Spins are opposed in all of the Fe–Fe pairs at 2.80 Å and in all at 2.88 Å. The spins form alternating (1 −2 0) layers, 2.2 Å apart.", "This is the lowest state found from 117 collinear starts. The list's distances and energies, per Fe, are from rougher runs with fewer k-points, on one structure close to the final one. With the two compared states relaxed and with the full k-points, this state lies 109 meV per Fe below parallel spins. Spins are opposed in all of the contacts between its O₂ radicals and their nearest Fe atoms, at 2.58 Å. In the list, each spin on O was started as it lies to its nearest metal spin in this state, unless it has other directions. The list leaves out further states.", "The electrons with a U may settle in several states, and this is the lowest that a search found in this cell."]}}